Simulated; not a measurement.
{"material": "amorphous SiO₂/largely crystalline HfO₂ with an oxide layer of 75% Sn and 25% Lu", "family": "dipole layers between amorphous silica and largely crystalline hafnia", "design": {"dopant": "Lu", "codopant": "Sn", "share": 75}, "added_cations_1e14_per_cm2": {"Lu": 1.81, "Sn": 5.44}, "method": "Learned potentials made this structure. NEP89 quenched the two films, and PET-MAD relaxed them, and then, with every mass set to 25 u, melted the middle of the stack at 5000 K, held it at 3200 K for 4.5 ps, cooled it to 1400 K in 9 ps and then to 100 K, and relaxed it. r²SCAN at 500 eV (PAW, Γ point, dipole correction) then relaxed it for up to 12 steps, towards 0.12 eV/Å. Atoms tagged 0 stayed where the potentials put them, and those tagged 2 moved as one body. The undoped stacks' and crystalline oxides' values were calculated beforehand in the DFT code, with the same PAW files. A threshold shift is the vacuum step of a blank, which is the same stack with a layer of HfO₂, less this stack's.", "check_against_measurements": "This method missed its check: for six elements, differences between mean shifts were 0.32 V off, where 0.25 was allowed and predicting no change gives 0.44. That supports a large change's direction, and not its size. The other quantities are unchecked. No measured shift was compared for Lu. No measured shift was compared for Sn.", "limits": "There is no silicon channel, gate metal or fixed charge, and the layer was put at the interface by hand. The potentials have no explicit long-range electrostatics. PET-MAD's energies favour large dipoles more than r²SCAN's do, so it probably exaggerates differences between layers. The slab's free faces can set its gap. The melt's height is fixed by an assumed volume for each oxide, which the added thickness mostly repeats.", "note": "This is one small glass. Its step scatters from glass to glass by 0.6 to 1.2 V, depending on the layer, so only the mean of many is a prediction. A state's shares are as the DFT code divides it among the atoms, and another division would give other shares.", "zero_of_the_shifts": "The blank only adds HfO₂ to HfO₂, which should shift nothing, yet its vacuum step lies 0.26 ± 0.05 V from that of the stack with no layer, for an unknown cause. So the zero of these shifts is unsure by about that much, and those from the blank were mostly more negative than the measured ones. This layer's mean shift is negative from the blank and positive from the stack with no layer, so the calculation doesn't show which way it moves a threshold.", "threshold_shift_of_all_cells_V": {"mean": -0.09, "standard_error": 0.071, "cells": 122, "mean_from_the_stack_with_no_layer": 0.162}, "r2SCAN": {"vacuum_step_hafnia_less_silica_eV": -0.796, "slab_gap_eV": 3.132, "highest_filled_state_shares": {"O": 0.94, "Si": 0.0, "Hf": 0.04, "Sn": 0.0, "Lu": 0.01}, "lowest_empty_state_shares": {"O": 0.62, "Si": 0.04, "Hf": 0.03, "Sn": 0.3, "Lu": 0.01}, "threshold_shift_V": -0.18, "largest_force_left_eV_per_angstrom": 0.104, "dopants": {"Lu": {"effective_coordination_number": 5.06, "oxygen_bond_angstrom": 2.196, "share_of_its_oxygens_on_Si": 0.0, "share_of_its_oxygens_on_Hf": 0.91}, "Sn": {"effective_coordination_number": 4.47, "oxygen_bond_angstrom": 1.987, "share_of_its_oxygens_on_Si": 0.25, "share_of_its_oxygens_on_Hf": 0.54}}, "Si_O_Si_bridges": 45, "oxygens_on_one_Si": 6, "O_O_bonds": 0}, "structure_from_the_learned_potentials": {"cell_angstrom": [10.5, 10.5, 29.0], "elements": "O O O O O O Si O Si Si Si O O O O O Si Si Si O O O O O O Si Si Si O O O Si O O O O Si O O O O Si O O O O Si Si O O Si Si O O Si O O O O O Si Si Si Si O O O Si O O O Si O O Hf O O Hf O Hf O O O Hf O Hf O O O O Hf O Hf Hf Hf Hf O O O O O O Hf O O O Hf O Hf O O O O Hf O O Hf Hf O O O Hf O O Hf O Hf O O O Hf Hf O O O Hf Hf O O O O Hf O O O Sn O O O O Sn O O O Lu O O Sn O O Sn O Sn O Lu Sn O", "tags": "10111001101101000101001001100010000101111001000010001111001111100101010121112212222122111221211121121122211112112222121221122112211122122111222111111111111111111111111", "positions_angstrom": [[7.718, 2.69, 9.507], [5.072, 6.774, 6.323], [5.747, 5.71, 9.516], [9.765, 4.845, 9.573], [1.6, 8.242, 11.685], [7.881, 7.636, 5.986], [1.552, 8.604, 6.329], [7.15, 8.615, 12.478], [4.203, 5.243, 9.617], [4.148, 9.952, 6.161], [5.582, 8.547, 12.044], [3.528, 6.16, 10.842], [2.979, 3.093, 6.231], [4.362, 1.96, 12.198], [3.766, 5.393, 8.053], [9.77, 1.144, 8.418], [4.413, 2.364, 6.462], [3.945, 6.058, 12.443], [8.202, 1.289, 8.822], [3.975, 3.735, 10.202], [1.189, 4.68, 7.812], [5.832, 3.13, 6.154], [2.31, 0.224, 12.031], [2.469, 7.542, 7.193], [9.342, 5.638, 5.265], [0.601, 7.046, 11.211], [3.862, 0.514, 11.688], [9.357, 4.074, 5.712], [6.7, 7.83, 8.178], [0.802, 9.751, 7.192], [0.923, 6.807, 9.646], [0.252, 5.694, 8.673], [4.373, 0.968, 5.614], [9.897, 6.681, 7.673], [2.63, 5.498, 5.73], [8.225, 4.23, 12.402], [3.447, 0.871, 8.615], [8.48, 1.012, 13.104], [0.808, 9.937, 9.829], [6.485, 1.347, 16.541], [9.678, 7.6, 11.768], [7.42, 2.819, 6.434], [1.883, 1.278, 8.432], [2.319, 3.55, 12.334], [0.444, 3.66, 5.624], [4.423, 2.023, 8.05], [1.805, 4.212, 6.356], [0.62, 0.262, 8.432], [4.893, 7.296, 12.884], [3.784, 10.035, 7.754], [9.432, 7.019, 6.133], [6.34, 7.835, 6.6], [4.825, 9.916, 12.372], [7.613, 6.791, 10.728], [6.435, 7.166, 9.659], [0.341, 4.276, 13.991], [8.34, 2.939, 5.026], [7.462, 1.465, 7.367], [4.716, 4.617, 12.553], [3.939, 0.498, 10.091], [3.862, 3.434, 11.815], [8.15, 7.341, 12.193], [1.487, 4.775, 13.0], [3.541, 6.37, 6.778], [8.438, 3.956, 7.11], [8.219, 0.32, 10.262], [2.795, 9.296, 5.456], [9.138, 0.744, 11.617], [5.598, 9.187, 6.036], [5.956, 8.42, 16.473], [0.24, 7.899, 5.589], [1.164, 9.782, 11.406], [7.792, 3.132, 21.956], [3.68, 3.287, 18.413], [2.264, 6.713, 19.883], [4.511, 5.649, 16.168], [7.792, 10.133, 21.957], [3.954, 1.378, 22.453], [8.867, 4.891, 20.362], [1.288, 6.628, 23.548], [7.836, 1.38, 23.913], [10.32, 6.63, 22.154], [10.32, 3.129, 22.156], [7.561, 3.234, 19.897], [2.583, 4.878, 23.924], [1.289, 3.128, 23.549], [3.576, 1.022, 16.813], [6.487, 8.308, 19.975], [8.895, 1.318, 20.265], [7.836, 4.88, 23.911], [6.543, 3.127, 23.543], [3.769, 8.346, 20.346], [9.206, 4.879, 22.441], [2.159, 3.176, 19.736], [7.716, 3.051, 16.529], [7.403, 10.251, 19.912], [0.142, 1.378, 23.969], [3.66, 4.981, 20.326], [1.1, 7.022, 18.018], [5.396, 1.377, 23.974], [9.236, 4.681, 16.203], [8.565, 9.954, 18.203], [1.289, 10.127, 23.549], [0.142, 4.879, 23.97], [2.542, 6.631, 21.967], [9.159, 1.672, 16.101], [0.091, 5.016, 17.764], [6.343, 4.887, 20.09], [4.906, 1.597, 18.188], [10.318, 10.128, 22.158], [8.556, 9.409, 15.342], [3.76, 1.19, 20.04], [5.067, 10.128, 22.161], [6.543, 6.627, 23.542], [2.583, 1.381, 23.926], [5.396, 8.377, 23.974], [5.04, 8.288, 18.572], [9.206, 1.378, 22.441], [1.204, 1.338, 19.936], [2.541, 3.132, 21.966], [7.793, 6.632, 21.956], [4.9, 4.924, 18.659], [6.298, 6.448, 18.11], [2.584, 8.38, 23.923], [3.955, 8.378, 22.452], [8.965, 8.388, 20.31], [7.704, 6.543, 19.809], [5.396, 4.878, 23.974], [7.835, 8.379, 23.911], [8.742, 3.191, 18.278], [2.353, 10.145, 19.829], [10.183, 8.396, 18.684], [0.142, 8.377, 23.971], [5.067, 3.128, 22.161], [1.48, 5.114, 16.369], [6.543, 10.127, 23.543], [9.206, 8.378, 22.441], [1.052, 0.226, 15.019], [6.399, 1.559, 19.835], [9.101, 6.677, 18.304], [5.067, 6.627, 22.16], [3.954, 4.878, 22.453], [2.541, 10.134, 21.967], [6.177, 3.414, 17.941], [0.853, 3.139, 18.151], [8.915, 3.617, 10.736], [8.103, 6.599, 13.673], [5.879, 10.162, 18.387], [5.493, 8.236, 10.454], [10.258, 10.144, 12.148], [8.905, 4.796, 14.171], [7.08, 4.358, 15.104], [10.006, 2.049, 11.193], [3.655, 6.631, 18.343], [6.373, 6.378, 15.854], [3.292, 9.351, 18.172], [2.649, 5.889, 13.454], [7.167, 9.987, 16.621], [0.814, 10.059, 17.958], [1.115, 8.448, 20.135], [2.739, 6.559, 16.424], [1.164, 5.024, 19.721], [9.653, 0.395, 14.63], [0.696, 5.58, 11.852], [10.128, 1.435, 18.409], [2.299, 10.064, 16.456], [2.648, 8.31, 15.59]]}, "structure_after_r2SCAN": {"cell_angstrom": [10.5, 10.5, 29.0], "elements": "O O O O O O Si O Si Si Si O O O O O Si Si Si O O O O O O Si Si Si O O O Si O O O O Si O O O O Si O O O O Si Si O O Si Si O O Si O O O O O Si Si Si Si O O O Si O O O Si O O Hf O O Hf O Hf O O O Hf O Hf O O O O Hf O Hf Hf Hf Hf O O O O O O Hf O O O Hf O Hf O O O O Hf O O Hf Hf O O O Hf O O Hf O Hf O O O Hf Hf O O O Hf Hf O O O O Hf O O O Sn O O O O Sn O O O Lu O O Sn O O Sn O Sn O Lu Sn O", "tags": "10111001101101000101001001100010000101111001000010001111001111100101010121112212222122111221211121121122211112112222121221122112211122122111222111111111111111111111111", "positions_angstrom": [[7.67, 2.675, 9.487], [5.072, 6.774, 6.323], [5.742, 5.696, 9.495], [9.766, 4.88, 9.586], [1.588, 8.319, 11.679], [7.881, 7.636, 5.986], [1.552, 8.604, 6.329], [7.106, 8.696, 12.345], [4.203, 5.236, 9.609], [4.148, 9.952, 6.161], [5.525, 8.557, 11.995], [3.523, 6.156, 10.828], [2.979, 3.093, 6.231], [4.308, 1.977, 12.212], [3.766, 5.393, 8.053], [9.77, 1.144, 8.418], [4.413, 2.364, 6.462], [3.917, 6.05, 12.43], [8.202, 1.289, 8.822], [4.01, 3.727, 10.18], [1.189, 4.68, 7.812], [5.832, 3.13, 6.154], [2.242, 0.322, 11.994], [2.469, 7.542, 7.193], [9.342, 5.638, 5.265], [0.592, 7.155, 11.131], [3.808, 0.54, 11.684], [9.357, 4.074, 5.712], [6.7, 7.83, 8.178], [0.802, 9.751, 7.192], [1.0, 6.788, 9.613], [0.252, 5.694, 8.673], [4.373, 0.968, 5.614], [9.897, 6.681, 7.673], [2.63, 5.498, 5.73], [8.033, 4.274, 12.235], [3.447, 0.871, 8.615], [8.283, 1.093, 12.869], [0.772, 9.944, 9.827], [6.307, 1.459, 16.046], [9.646, 7.814, 11.458], [7.42, 2.819, 6.434], [1.883, 1.278, 8.432], [2.267, 3.645, 12.173], [0.444, 3.66, 5.624], [4.423, 2.023, 8.05], [1.805, 4.212, 6.356], [0.62, 0.262, 8.432], [4.91, 7.272, 12.877], [3.784, 10.035, 7.754], [9.432, 7.019, 6.133], [6.34, 7.835, 6.6], [4.72, 9.89, 12.357], [7.588, 6.824, 10.646], [6.385, 7.168, 9.63], [0.193, 4.118, 13.713], [8.34, 2.939, 5.026], [7.462, 1.465, 7.367], [4.679, 4.616, 12.553], [3.931, 0.507, 10.091], [3.836, 3.446, 11.788], [8.173, 7.487, 12.018], [1.398, 4.795, 12.916], [3.541, 6.37, 6.778], [8.438, 3.956, 7.11], [8.159, 0.261, 10.157], [2.795, 9.296, 5.456], [9.045, 0.768, 11.481], [5.598, 9.187, 6.036], [5.75, 8.578, 15.966], [0.24, 7.899, 5.589], [1.111, 9.848, 11.411], [7.613, 3.276, 21.458], [3.478, 3.431, 17.917], [2.091, 6.893, 19.395], [4.35, 5.757, 15.709], [7.612, 10.277, 21.458], [3.774, 1.522, 21.955], [8.686, 5.036, 19.846], [1.109, 6.771, 23.05], [7.657, 1.524, 23.415], [10.141, 6.773, 21.656], [10.14, 3.273, 21.658], [7.336, 3.38, 19.433], [2.404, 5.022, 23.426], [1.109, 3.271, 23.05], [3.432, 1.164, 16.291], [6.303, 8.457, 19.493], [8.701, 1.44, 19.794], [7.656, 5.024, 23.413], [6.364, 3.271, 23.045], [3.594, 8.479, 19.848], [9.026, 5.022, 21.942], [1.982, 3.328, 19.26], [7.498, 3.152, 16.11], [7.212, 10.402, 19.437], [-0.037, 1.522, 23.471], [3.485, 5.138, 19.818], [0.927, 7.19, 17.548], [5.217, 1.521, 23.476], [9.074, 4.773, 15.889], [8.37, 10.096, 17.733], [1.11, 10.271, 23.051], [-0.038, 5.023, 23.472], [2.363, 6.775, 21.469], [9.018, 1.813, 15.715], [-0.059, 5.214, 17.362], [6.149, 5.042, 19.576], [4.711, 1.743, 17.695], [10.139, 10.272, 21.659], [8.444, 9.491, 14.986], [3.571, 1.341, 19.535], [4.887, 10.272, 21.663], [6.363, 6.771, 23.044], [2.404, 1.525, 23.427], [5.216, 8.521, 23.476], [4.864, 8.429, 18.1], [9.027, 1.522, 21.943], [1.02, 1.49, 19.464], [2.362, 3.276, 21.467], [7.614, 6.776, 21.458], [4.699, 5.071, 18.146], [6.115, 6.618, 17.624], [2.404, 8.524, 23.424], [3.776, 8.522, 21.953], [8.781, 8.53, 19.817], [7.524, 6.691, 19.316], [5.216, 5.022, 23.476], [7.656, 8.523, 23.412], [8.504, 3.264, 17.84], [2.154, 10.308, 19.355], [9.999, 8.561, 18.2], [-0.038, 8.521, 23.472], [4.888, 3.272, 21.663], [1.271, 5.3, 15.884], [6.364, 10.271, 23.045], [9.027, 8.522, 21.942], [0.942, 0.36, 14.6], [6.198, 1.698, 19.342], [8.924, 6.842, 17.815], [4.888, 6.771, 21.661], [3.774, 5.021, 21.954], [2.362, 10.278, 21.468], [5.953, 3.545, 17.448], [0.656, 3.32, 17.708], [8.868, 3.628, 10.67], [8.226, 6.73, 13.459], [5.688, 10.3, 17.899], [5.403, 8.21, 10.416], [10.18, 10.227, 12.115], [8.838, 4.874, 13.92], [6.936, 4.519, 14.733], [9.958, 2.043, 11.05], [3.463, 6.786, 17.828], [6.203, 6.534, 15.386], [3.105, 9.504, 17.703], [2.585, 5.905, 13.403], [6.985, 10.108, 16.165], [0.628, 10.214, 17.47], [0.931, 8.614, 19.655], [2.584, 6.695, 15.906], [0.997, 5.199, 19.264], [9.54, 0.489, 14.332], [0.571, 5.758, 11.913], [9.936, 1.593, 17.953], [2.16, 10.195, 16.014], [2.486, 8.455, 15.103]]}, "run_times": ["melt and quench of 2 cells with the learned potential PET-MAD, 64 runs (167 atoms): 2,305 to 6,877 s each on 4 vCPUs (AMD EPYC, Intel Xeon).", "r²SCAN relaxation, 128 runs (167 atoms): 154 to 1,148 s each on 16 vCPUs (AMD EPYC, Intel Xeon).", "HSE06 single point, 4 runs (167 atoms): 559 to 958 s each on 16 vCPUs (AMD EPYC, Intel Xeon)."]}